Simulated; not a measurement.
{"film": "amorphous Ga–Sn oxide (Ga:Sn = 1:1)", "defect": "one added H", "series": "Added H atoms in amorphous Ga–Sn oxide (Ga:Sn = 1:1), from site to site", "method": "Plane-wave PAW DFT in our DFT code, at the one k-point (¼, ¼, ¼) and at the film's own fixed lattice. r²SCAN found the structures, with the middle of a smooth cutoff at 330 eV in the searches and then at 540 eV. HSE06, DD-PBE0 and HISS are single points at those structures, at 510 eV. DD-PBE0 has 1/ε∞ = 0.279 of exact exchange, by the film's calculated ε∞, and HISS is a double range-separated hybrid. An even number of electrons was relaxed without spin, and then tested for a lower magnetic state in r²SCAN, but in the hybrids only at saddles with a narrow gap. \"HSE06, relaxed\" is no single point, but has each structure converged again in HSE06. At each charge DFT relaxed starting structures about the site, and for a full shell that stayed there a learned potential proposed more. The lowest form at the site was taken, which needn't be the lowest in the cell. Where hops were searched, it then settled, step by step, into any lower minimum that it reaches with its electrons kept, either over less than 0.2 eV or, if that minimum is no hop away, by a way no higher than its lowest hop. Values are for the settled form unless they say otherwise. H was searched throughout one sphere, of radius 3.5 Å about an O, so its forms lie at different places. At +1 it's a hydroxyl. At −1 it was searched as H⁻ on metal, and separately as a hydroxyl beside two electrons that metals trap within 4.2 Å of the H, and a level takes the lower of those in each method unless it says otherwise. That second search mostly began by drawing two metals together as the O between them made way, or by making room for a lone pair on any Sn, Sb or Ge. It had no learned potential, hops or settling, so how fast its form arises is unknown, and charge 0 wasn't started from it. A formation energy has the Fermi level at the conduction edge, counts O from ½O₂ and H from ½H₂ at rest, and has Kumagai and Oba's correction for a charge's images. A level (q/q′) is the Fermi level at which those charges tie. Levels are counted from the same method's conduction edge in the perfect cell, with its atoms at rest, so a negative one is in the gap and a positive one in the band. That edge is at Γ, from a 2×2×2 mesh. Electrons that spread over more than a quarter of the atoms are the band's, and give no value. Atoms' shares and charges, lengths and harmonic wavenumbers are r²SCAN's. A free energy adds the ideal gas and three modes for each atom that comes or goes, and no other change in the film's vibrations or edges. To see whether the glass itself had relaxed, each full shell's form was undone, with any missing O put back in the best of up to 25 holes. A form one hop away wasn't, and may include such a gain. It's the end of one of the lowest few hops, and others may end lower. A metal counts as bonded to O and to H within 2.35 and 2.2 Å for Ga and 2.6 and 2.35 Å for Sn. A bond to O is broken or made if it passes that by 0.15 Å on both sides. Coordinates are in Å from the O, the vacant site, the H or the middle of two H.", "film's_making": "The film is modelled by 6 cubic and periodic cells of 154 atoms, with no surface and no hydrogen of their own. They're fully oxidised (Ga at +3, Sn at +4), so no cation dopes them, and they have no carriers. A learned potential cooled each from a melt, at 30 K/ps from 1,900 to 700 K, at no pressure. Its cations began mixed at random, and cells so small can't show whether they would separate. r²SCAN relaxed the cells to zero pressure, though a cube keeps a shear stress, mostly of 1 to 2 GPa, and aged them: it put a vacancy (neutral, and +2) or a proton at each O, or a hydride beside each metal atom, relaxed, undid that and relaxed again, and kept forms that were over 0.04 eV lower with no O–O or metal–metal bond. A wider search can still find lower ones. A sputtered or ALD film isn't made so, and its structure may differ.", "known_errors": "A random sample of defects was repeated, across some tens of amorphous oxides of In or Sn with various other cations. At the same structures, 34 r²SCAN levels differed in VASP by 0.03 eV, and 70 formation energies by 0.05 (root mean squares; 2 and 4% of the gap). From each method's conduction edge, 136 levels lay on average 0.53 eV higher in r²SCAN than in the RPA with G₀W₀'s edge, and 0.38 higher in HSE06 (20 and 14% of G₀W₀'s gap). DD-PBE0's and HISS's differed from the RPA's by 2 and 4% of it (root mean squares), though their gaps are 19 and 23% wider. None of those was a one-electron level, or that of a hydroxyl's own search. At 16 sites in ten oxides with other cations than In, Ga and Zn, about 50% more starts were added to r²SCAN's search for a hydroxyl at −1. Fourteen kept their energy within 0.05 eV. One came out 0.09 eV higher, and one 0.74 lower, which lowers its level by about a third of r²SCAN's gap. The following tests are of the same methods in amorphous In–Ga–Zn oxides. At 34 sites r²SCAN's search was repeated with twice the effort and another seed. Of their 60 forms, 49 kept their energy within 0.05 eV. Seven came out lower, by up to 0.4 eV (about 30% of r²SCAN's gap), and four higher, by up to 0.75. Forms in five compositions were relaxed again in cells eight times as large, in r²SCAN at the lower cutoff and with no new search. Some bare vacancies then gave their electrons to the band, and fell by 0.4 to 1.5 eV (30% of r²SCAN's gap or more), so the small cell can hold forms that a film wouldn't. They were all three neutral ones whose filled level lay within 0.3 eV of the conduction edge, three of 13 from there to 0.7, and seven of nine at +1 within 0.6, but none of 13 deeper forms. With electrons kept at the defect, 39 levels moved by 0.05 eV (root mean square; 4% of that gap), and 81 formation energies by 0.06, but 20 others, in which more than five atoms move over 0.5 Å, by 0.18 (15%). Those tests were made before the hydroxyl was searched at −1. With about twice the starts its energy stayed within 0.05 eV at 17 of 24 sites, fell at six, by up to 0.3 eV (about 25% of r²SCAN's gap), and rose at one, by 0.4. A site then also starts from the whole cell's other minima, which lowered about one in eight, by a median of 0.3 eV and up to 1.2. Others may be missed by as much. In cells eight times as large, 20 forms with two electrons trapped beside one H were relaxed again too. Five of the nine whose filled level lay over r²SCAN's conduction edge or within 0.3 eV of it gave them to the band, but none of 11 deeper ones. With their electrons kept, their levels moved by 0.05 eV (root mean square; 3% of r²SCAN's gap). With the hydroxyl, 13 r²SCAN levels differed in VASP by 0.02 eV (2% of the gap), and 11 lay on average 0.57 eV over the RPA's, HSE06's 0.36 over, DD-PBE0's 0.04 under and HISS's 0.06 over (19, 12, 1 and 2% of G₀W₀'s gap). The correction for images puts its whole charge at the H, which by a model of two point charges lowers its level by about 0.02 eV.", "lab_check": "Nothing that this method gives for defects in this film has been checked against measurements. Against six measured amorphous oxides with Sn or Mg, HSE06's gaps were on average 31% too narrow, and HISS's and DD-PBE0's 12 and 15% off (root mean squares). What follows is of the same method in oxides of In, Ga and Zn alone. We found no measured thermodynamic level or formation energy of this defect in an amorphous film, so those and their trends with composition are unchecked. r²SCAN and HSE06 make H a shallow donor in crystalline ZnO, In₂O₃ and β-Ga₂O₃, as H or muonium is observed to be, while DD-PBE0 and HISS put its (+1/−1) level 0.3 eV under β-Ga₂O₃'s conduction edge. In dense amorphous InGaZnO₄ each method makes the lowest H⁺ stabler than the lowest H⁻ up to the conduction edge, in all eight cells, and in HSE06 no neutral atom was stable at any of 58 sites, as measured carriers and muons imply. A hydroxyl beside two trapped electrons, which was searched after that check, is stabler than the cell's lowest H⁺ at the edge in one of them in DD-PBE0 and HISS, and in none in r²SCAN or HSE06. With no bar set, H⁻'s filled level there (at the 50 or so sites where it stood out from the valence band) was on average 27% shallower in HSE06 than a measured state that grows with H but may be OH's, and 3 to 6% deeper in HISS and DD-PBE0. Five of hydrogen's harmonic wavenumbers in crystalline ZnO and In₂O₃ were 5.3% from measured ones in r²SCAN (root mean square, with the stretches' anharmonicity taken out), which just misses our bar of 5%. HSE06's gap of amorphous InGaZnO₄ is 21% under measured ones, and DD-PBE0's and HISS's are 8 to 9% over.", "cell": {"atoms": "Ga28 Sn28 O98", "side_Å": 12.39, "film's_density_g/cm³": 5.95}, "site": "cell 5, site 130, an O that was chosen at random, apart from its cell's others", "cell's_gap_eV": {"r²SCAN": 1.62, "HSE06": 2.68, "DD-PBE0": 3.68, "HISS": 3.7, "HSE06, relaxed": 2.76}, "calculated_static_permittivity_in_the_correction": 12.2, "charges": [{"charge": "+1", "starting_structures": "63, of which 10 went to another place or bonding", "hydrogen_is": "a hydroxyl", "hydrogen": [{"nearest_O_Å": 0.967, "next_O_Å": 2.28, "between_those_O_Å": 2.93, "nearest_O's_metals": "Ga at 1.95 Å (4 O), Sn at 2.19 Å (6 O)", "Bader_charge_e": 0.61}], "from_the_chosen_site_Å": 3.43, "film's_change": {"furthest_move": "Ga by 0.23 Å"}, "atoms_within_3.5_Å_xyz": "H 0.00 0.00 0.00; O 0.57 0.37 0.69; O 0.75 -0.91 -1.95; Ga 2.24 -0.63 0.89; O -2.47 -0.29 -1.27; Sn 0.08 2.31 1.57; O -0.49 -2.76 -0.33; O -0.75 1.97 -2.04; Sn -1.12 -0.02 -2.78; O 2.42 -2.20 -0.05; Sn -2.41 -2.30 -0.80; O -1.57 2.99 0.59; O 2.23 1.70 -2.01", "H's_wavenumbers_cm⁻¹": [3740, 970, 434], "formation_energy_eV": {"r²SCAN": -1.05, "HSE06": -0.9, "DD-PBE0": -0.5, "HISS": -0.59, "HSE06, relaxed": -0.83}, "of_which_the_images'_correction_in_r²SCAN_eV": 0.13, "to_add_for_a_free_energy_eV": {"for its H, against 0.05 bar of H₂": {"100 °C": 0.43, "250 °C": 0.55}}}, {"charge": "0", "searched_without": "any start from the hydroxyl beside trapped electrons, which with one electron may be a form too, and the lowest", "starting_structures": "2, of which 2 gave electrons to the conduction band", "no_form": "r²SCAN found none here, and the hybrids weren't tried."}, {"charge": "−1", "searched_as": "H⁻ on metal", "starting_structures": "45, of which 7 went to another place or bonding and 17 gave electrons to the conduction band", "hydrogen_is": "H on metal", "hydrogen": [{"nearest_O_Å": 1.966, "its_metals": "Sn at 1.68 Å (5 O)", "Bader_charge_e": -0.24}], "from_the_chosen_site_Å": 2.81, "film's_change": {"furthest_move": "O by 0.59 Å", "move_over_0.5_Å": "2 O", "bonds_broken": "1 Sn–O"}, "atoms_within_3.5_Å_xyz": "H 0.00 0.00 0.00; Sn 0.56 -0.57 1.48; O 1.52 0.56 -1.11; O -1.05 0.35 2.33; O -1.15 -1.95 1.39; O -1.35 -0.48 -2.27; O -2.68 0.47 0.13; O 0.26 -2.58 -1.03; Ga 1.23 2.34 -1.03; O -0.63 2.56 -1.40; O 2.25 -1.68 1.09; Ga -2.17 2.18 -0.48; O 2.13 0.65 2.20; Ga -1.29 -3.08 -0.01; Ga -2.99 -0.52 -1.40; Sn -2.78 -0.62 1.88; O 1.22 3.12 0.66", "H's_wavenumbers_cm⁻¹": [2006, 750, 565], "highest_filled_Kohn–Sham_level_with_over_8%_on_H,_where_near_or_over_the_valence_edge_eV": {"r²SCAN": -0.9, "HSE06": -1.76, "DD-PBE0": -2.7, "HISS": -2.56, "HSE06, relaxed": -1.83}, "formation_energy_eV": {"r²SCAN": 1.7, "HSE06": 1.38, "DD-PBE0": 0.91, "HISS": 0.81, "HSE06, relaxed": 1.31}, "of_which_the_images'_correction_in_r²SCAN_eV": 0.12, "to_add_for_a_free_energy_eV": {"for its H, against 0.05 bar of H₂": {"100 °C": 0.32}}}, {"charge": "−1", "searched_as": "a hydroxyl beside two trapped electrons", "starting_structures": "126, of which 21 went to another place or bonding, 68 gave electrons to the conduction band and 6 trapped their charge elsewhere in the film", "hydrogen_is": "a hydroxyl", "hydrogen": [{"nearest_O_Å": 1.083, "next_O_Å": 1.3, "between_those_O_Å": 2.37, "nearest_O's_metals": "Ga at 1.93 Å (4 O), Sn at 2.11 Å (6 O)", "Bader_charge_e": 0.65}], "trapped_electrons": {"of_the_highest_filled_level": "Sn with 5 O has 21% (and gains 0.72 e), Sn with 5 O has 11% (and gains 0.39 e)", "closest_of_those_metals": "Sn–Sn at 2.82 Å, against 3.50 in the perfect film"}, "from_the_chosen_site_Å": 3.43, "film's_change": {"furthest_move": "O by 1.14 Å", "move_over_0.5_Å": "1 O and 1 Sn", "bonds_broken": "2 Sn–O", "bonds_made": "1 Sn–O"}, "atoms_within_3.5_Å_xyz": "H 0.00 0.00 0.00; O 0.34 0.20 1.01; O -0.07 -0.35 -1.25; Ga 1.99 -0.81 1.08; Sn -0.11 2.13 1.74; Sn -1.52 0.00 -2.56; Sn 1.57 -0.62 -2.47; O -0.68 -2.97 -0.26; O -1.07 2.05 -2.09; O 1.94 1.36 -2.05; O -2.98 -0.43 -1.21; O 1.22 3.02 0.11; O 3.25 0.43 0.41; O 2.27 -2.42 0.20; O -1.72 2.84 0.70; Ga 0.62 2.77 -1.87", "H's_wavenumbers_cm⁻¹": [1752, 1328, 1040], "trapped_electrons'_Kohn–Sham_level_eV": {"r²SCAN": -0.38, "HSE06": -0.97, "DD-PBE0": -1.85, "HISS": -1.53, "HSE06, relaxed": -1.07}, "formation_energy_eV": {"r²SCAN": 0.28, "HSE06": 0.04, "DD-PBE0": -0.35, "HISS": -0.21, "HSE06, relaxed": -0.02}, "of_which_the_images'_correction_in_r²SCAN_eV": 0.08, "to_add_for_a_free_energy_eV": {"for its H, against 0.05 bar of H₂": {"100 °C": 0.37}}, "relaxed_at_+1,_in_r²SCAN_at_the_lower_cutoff": {"over_the_form_given_at_+1_eV": 0.0, "film's_furthest_atom_from_its_first_place_Å": 0.23}}], "level_(+1/−1)_from_the_conduction_edge_eV": {"r²SCAN": 0.67, "HSE06": 0.47, "DD-PBE0": 0.07, "HISS": 0.19, "HSE06, relaxed": 0.4}, "that_level_with_each_form_at_−1_eV": {"searched as H⁻ on metal": {"r²SCAN": 1.38, "HSE06": 1.14, "DD-PBE0": 0.7, "HISS": 0.7, "HSE06, relaxed": 1.07}, "searched as a hydroxyl beside two trapped electrons": {"r²SCAN": 0.67, "HSE06": 0.47, "DD-PBE0": 0.07, "HISS": 0.19, "HSE06, relaxed": 0.4}}, "stable_charge_at_the_conduction_edge,_before_any_hop": {"r²SCAN": "+1", "HSE06": "+1", "DD-PBE0": "+1", "HISS": "+1", "HSE06, relaxed": "+1"}, "those_methods_agree_on_it": true, "notes": ["In the first form at −1, r²SCAN's search found a way under 0.2 eV high on which it gives electrons to the conduction band."], "note_on_the_runs": "A run of rough relaxations has up to four, with the time of all and the steps of the longest.", "run_times": ["rough r²SCAN relaxations of a search, in our DFT code, 67 runs (154 to 155 atoms): 56 to 2,002 s each on 4 vCPUs (AMD EPYC, Intel Xeon).", "relaxations with a learned potential, and not DFT, 2 runs (155 atoms): 5 to 7 s each on one shared H100.", "r²SCAN relaxation and single point, in our DFT code, 4 runs (154 to 155 atoms): 313 to 652 s each on 8 vCPUs (Intel Xeon).", "single points in HSE06, DD-PBE0, HISS, with the search for lower states, in our DFT code, 4 runs (154 to 155 atoms): 690 to 1,143 s each on 16 vCPUs (AMD EPYC, Intel Xeon).", "HSE06 relaxation and single point, in our DFT code, 4 runs (154 to 155 atoms): 523 to 736 s each on 16 vCPUs (AMD EPYC, Intel Xeon).", "r²SCAN force constants by finite differences, in our DFT code, 3 runs (155 atoms): 199 to 1,040 s each on 8 vCPUs (Intel Xeon).", "the molecule H₂ in each method, in our DFT code (2 atoms): 52 s on one H200.", "single points in r²SCAN, HSE06, DD-PBE0, HISS, with the search for lower states, in our DFT code (154 atoms): 3,474 s on 32 vCPUs (Intel Xeon).", "single points in HSE06, with the search for lower states, in our DFT code (154 atoms): 32 s on one H100."]}